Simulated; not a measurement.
{"formula": "Bi2I4O13", "space_group": "P2_12_12_1", "property": "the gap in a hybrid whose exact exchange follows the crystal's screening at every distance", "method": {"name": "a range-separated dielectric-dependent hybrid, starting from the crystal as relaxed in r²SCAN", "program": "dft", "run_in": "DD-RSH-CAM with r²SCAN's spin–orbit coupling", "in_general": "DD-RSH-CAM (Chen et al., 2018, Phys. Rev. Materials 2, 073803) has full exact exchange at short range, and at long range a share 1/ε∞, by r²SCAN. Elements beyond Ni bring spin–orbit coupling, except beside some lanthanides. Zero-point motion is omitted. On 37 semiconductors without O or Cu, at measured cells, its mean error was 0.16 eV, and plain HSE06's 0.22. Many oxides' gaps are 0.5 to 1 eV too wide. The DFT code gives the permittivity, the screening and the levels. Our own scripts fit the range, and find the band edges, taking levels between the k-mesh's points from a like hybrid of shorter range."}, "notes": ["The DFT code calculated the crystal as relaxed in r²SCAN, with no atom moved, and made its orbitals self-consistent in the dielectric-dependent hybrid DD-RSH-CAM. Here its share of exact exchange falls from 100% at short range to 22.2% at long range, and the rest is PBE's. The share is half way down when two electrons are 0.37 Å apart."], "caution": "Some of these results are doubtful; see the notes after them.", "values": {"band_gap_by_DD-RSH-CAM_in_eV": 5.14, "excess_of_the_least_direct_gap_over_the_band_gap_by_DD-RSH-CAM_in_eV": null, "electronic_permittivity_by_r²SCAN": 4.5, "inverse_range_of_the_screening_in_Å⁻¹": 1.29}, "structure": {"cell": {"a": 5.763, "b": 12.386, "c": 16.952}, "sites": [["Bi", "4a", 0.2115, 0.1535, 0.174], ["Bi", "4a", 0.2317, 0.5127, 0.2031], ["I", "4a", 0.0607, 0.1409, 0.9694], ["I", "4a", 0.1172, 0.5485, 0.9272], ["I", "4a", 0.1839, 0.8286, 0.2368], ["I", "4a", 0.2377, 0.8334, 0.9099], ["O", "4a", 0.0257, 0.0695, 0.3968], ["O", "4a", 0.0384, 0.5076, 0.5588], ["O", "4a", 0.0408, 0.6324, 0.4263], ["O", "4a", 0.0619, 0.1673, 0.5574], ["O", "4a", 0.0787, 0.5358, 0.8203], ["O", "4a", 0.094, 0.9446, 0.5509], ["O", "4a", 0.087, 0.3307, 0.2028], ["O", "4a", 0.0902, 0.8465, 0.8145], ["O", "4a", 0.1012, 0.2897, 0.39], ["O", "4a", 0.0908, 0.9829, 0.2239], ["O", "4a", 0.1068, 0.1528, 0.8147], ["O", "4a", 0.1322, 0.6671, 0.2633], ["O", "4a", 0.1923, 0.717, 0.5606]], "relaxed_in": "r²SCAN", "starting_structure": "a measured one from the Crystallography Open Database"}, "notes_on_the_results": {"notes": ["The share at long range is the inverse of the electronic permittivity, which by perturbation theory in r²SCAN is 4.50, the mean of the principal values 4.12, 4.42 and 4.96.", "The inverse range, μ = 1.29 Å⁻¹, is fitted to the screening, as calculated at 2758 wavevectors in the random-phase approximation on r²SCAN's bands.", "Band gap in DD-RSH-CAM, with r²SCAN's change from spin–orbit coupling: 5.14 eV. Without the coupling the band gap is 5.52 eV, indirect, from the zone-boundary point k = (0.5, 0, 0.5) to the zone-boundary point k = (0, 0, 0.5). The least direct gap is 5.54 eV, at Γ. Here k is in the reciprocal axes of the conventional cell.", "The hybrid's own run with the coupling didn't finish, so the change that the coupling makes is r²SCAN's. Where that change is large, the gap may be up to 0.2 eV too wide. Whether it is direct with the coupling isn't known."], "on_the_method": {"caveats": ["The hybrid's own run with the coupling didn't finish, so the change that the coupling makes is r²SCAN's. Where that change is large, the gap may be up to 0.2 eV too wide."]}}, "run_times": {"this_calculation": ["r²SCAN DFPT permittivity and Born charges with their ground state (76 atoms, 8 k-points, further k-points of its own for the field's response): 4.7 min on 16 vCPUs (AMD EPYC).", "RPA@r²SCAN dielectric matrix at one q-point with its ground state (76 atoms, 2 k-points, 5,047 empty bands, 100 eV screening cutoff): 14 min on 16 vCPUs (AMD EPYC).", "DD-RSH-CAM single point (76 atoms, 4 k-points): 15 min on 32 vCPUs (AMD EPYC).", "DD-RSH-CAM's screened stand-in single point with band energies (76 atoms, 4 k-points, bands at 7 k-points): 29 min on 32 vCPUs (Intel Xeon).", "r²SCAN+SOC single point with band energies (76 atoms, 6 k-points, with a search for the band edges over many further k-points): 4.1 min on 16 vCPUs (Intel Xeon).", "The DFT code, check of an input that wasn't run, unfinished: 34 s on 32 vCPUs (AMD EPYC).", "Together these used 30 vCPU-hours."]}}